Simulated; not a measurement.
{"formula": "Co3Ni", "space_group": "Pm-3m", "property": "phonon-limited electrical resistivity", "method": {"name": "Harmonic phonons and their coupling to each spin's electrons by linear response in PBEsol, without spin–orbit coupling, and then the Boltzmann equation with the spins held in the ground state's order, whose result our own script scales to the converged plasma energies", "program": "dft", "known_error": "It leaves out magnons and disorder of the spins, and in our tests it gave 0.24 to 0.79 times the measured resistivities of seven magnets that are ordered at 300 K, and Fe's current a polarisation of 21%, against 77% measured in a film (arXiv:2412.20531)."}, "notes": ["Its metals are perfectly ordered here, and a real alloy of them may not be. The resistivity is the ordered model's. Scattering by disorder is left out, and can far outweigh the phonons', so the disordered alloy's may be many times higher.", "The mesh of phonons stands for a supercell 12 Å wide.", "The current is shared between the spins by Ziman's formula, as if only phonons scattered, and no collision flipped a spin.", "Magnons and disorder of the spins are left out. They add to the resistivity and mix the two spins' currents, the more so the nearer the ordering temperature is, which isn't calculated here.", "A magnet's phonons are interpolated plainly, with no correction from the mesh for the Fermi surface, which can put λ a fifth or more off.", "These numbers are for spins that are held in order, which can itself make directions differ. If the real crystal orders only below 300 K, or not at all, then at 300 K its current isn't polarised, and any disordered moments may scatter more than the phonons do.", "It's in PBEsol since we don't run r²SCAN's linear response on magnets.", "The remaining notes are on the crystal's structure and ground state.", "r²SCAN puts the magnetic metals Cr, Fe and Co too low in energy beside many of their compounds, so one that has been made can seem unstable, most of all where that element is among its competing phases.", "r²SCAN can give a metal moments that are too large, or that the real one lacks, and can choose the wrong order."], "caution": "Some of these results are doubtful; see the notes after them.", "structure": {"cell": {"a": 3.498}, "sites": [["Co", "3c", 0, 0.5, 0.5], ["Ni", "1a", 0, 0, 0]], "relaxed_in": "r²SCAN", "starting_structure": "a calculated one from the Materials Project"}, "values": {"resistivity_300K_microohm_cm": 2.0, "current_weighted_mean_free_path_300K_nm": 67, "currents_spin_polarisation_towards_the_majority_percent": 92, "carriers_by_spin": {"majority": {"plasma_energy_eV": 5.4, "states_at_fermi_level_per_eV_per_atom": 0.15, "electron_phonon_coupling_lambda": 0.062, "transport_electron_phonon_coupling": 0.061}, "minority": {"plasma_energy_eV": 4.1, "states_at_fermi_level_per_eV_per_atom": 1.07, "electron_phonon_coupling_lambda": 0.74, "transport_electron_phonon_coupling": 0.84}}}, "ground_state": {"method": "r²SCAN", "program": "dft", "energy_above_hull_meV_per_atom": 14, "magnetic_order": "ferromagnetic"}, "notes_on_the_results": {"notes": ["The values aren't for the structure given, but for the one to which it relaxes again in PBEsol, where its volume is 2.8% smaller. The moments within its atoms' spheres are 14% below the ground state's, and its net moment is 5.54 μB per formula unit, against the ground state's 6.27.", "Any mean free path isn't scaled to the converged plasma energies, and its convergence wasn't checked. With an eighth of the points on the mesh for the Fermi surface, the resistivity differs by 2%. For any spin that carries much of the current, the full mesh's density of states is within 3% of the converged one. The phonons' own mesh wasn't refined.", "The remaining notes are on the crystal's structure and ground state.", "The crystal lies 14 meV per atom above another structure of this formula, one from the Materials Project in space group P6_3/mmc."]}, "run_times": {"this_property": ["PBEsol single point (4 atoms, 256 k-points, spin-polarised): 7 s on 4 vCPUs (Intel Xeon).", "PBEsol relaxation, 2 runs (4 atoms, spin-polarised, 5 steps): 13 s (864 k-points) and 36 s (5,324 k-points) on 4 vCPUs (Intel Xeon).", "PBEsol DFPT electron–phonon coupling with its ground state and Boltzmann resistivity (4 atoms, 864 k-points, 32-point q-mesh, 16,384-point fine k- and q-mesh, spin-polarised): 15 min on 16 vCPUs (Intel Xeon).", "Together these used 4.2 vCPU-hours."]}}